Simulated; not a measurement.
{"film": "amorphous Al₃O₃N", "guest": "Mo", "charge": "+2", "method": "Plane-wave PAW DFT in our DFT code, at Γ, in fixed periodic cells with one added atom of the guest. Many starts were proposed by a learned potential, and r²SCAN found every structure here, with a cutoff of 330 eV, coarse grids and a held total spin. Energies are single points at those structures, with a free spin and the program's search for lower electronic states, in r²SCAN, r²SCAN+rVV10 and PBEsol at 570 eV, and in HSE06 and DD-PBE0 at 510 eV. (The cutoffs are smooth, and the program's warnings quote their upper ends, 10% higher.) Another method may prefer another site, spin or path than r²SCAN's. DD-PBE0 is PBE0 with 1/ε∞ of exact exchange, here 0.31. A full shell with a wide gap was tested for a magnetic state only in r²SCAN. There is no spin–orbit coupling, and no thermal or zero-point term. A cell's highest filled and lowest empty Kohn–Sham levels are given where they lie at the guest, shifted for its images, which can put them outside the gap.", "cells": "The film is modelled by 6 periodic cells, with no surface, which were chosen from 12 for a low energy and a wide gap. First the learned potential PET-MAD-S 1.6 quenched them from the melt at a median rate of about 60 K/ps, with springs to keep hot anions from pairing. r²SCAN, in an earlier build of our DFT code, then aged each by keeping whichever of over 100 local disturbances lowered it, and r²SCAN+rVV10 relaxed it to zero stress. This record uses 2 of them.", "check_against_measurements": "This film and charge haven't been checked. In the method's main check, which it missed, singly charged ions' barriers in SiO₂ and As₂Se₃ were about a quarter too low. Six looser comparisons were from 56% too low to 31% too high, and four disputed or doubtful measurements were missed by factors of 2 to 9.", "known_errors": "Cells' barriers scatter by a median 21% of their mean. A missed chain leaves a barrier too high, and a missed site too low. Searched twice as hard from another seed, 11 barriers under 2.8 eV moved by a mean of 7% (37% at worst). Higher ones are usually too high: 11 moved by a mean of 12% (39% at worst), mostly downwards. The RPA, at r²SCAN's structures, differed from 113 full shells' barriers by a mean of 4%, and VASP's r²SCAN from 14 barriers by 1%. In cells four times as large, 9 barriers at charge +1 moved by a mean of 1.4%, and 3 other saddles weren't found again. Real films have rarer and deeper traps, and other defects, than a few small cells do.", "film_alone": {"atoms_in_a_cell": {"Al": 48, "N": 16, "O": 48}, "density_g_per_cm3": 3.19, "r²SCAN_permittivity_at_Γ_as_a_median_of_three_cells": {"static": 8.93, "optical": 3.19}, "gap_at_Γ_eV": {"r²SCAN": 3.8, "r²SCAN+rVV10": 3.74, "PBEsol": 3.14, "HSE06": 4.7, "DD-PBE0": 5.99}}, "definitions": "A cell's barrier is the highest top on the lowest chain of hops found that takes the guest from its lowest site to a site at least 10 Å away, and counts from the lowest site. The search, in r²SCAN, pulled the guest from the low sites in many directions, ran elastic bands between some of them, converged the saddles that mattered, and relaxed to both sides of each. The other methods were run only at the first site and r²SCAN's one or two highest tops, so they can miss their own highest. It's that atom's own barrier, with no field and no other defect. The charge is the whole cell's, and the barrier has no correction for its images. The film's strain energy is that of its atoms as they stand, with the guest taken away, over the untouched film. Its lasting change compares the last site with the first, each emptied and relaxed. Two of the film's atoms count as bonded up to 0.33 Å over their covalent radii's sum, unless both are Si, Ge, B or P and they share two or more N, O or C neighbours. A bond is listed as broken or made only if their distance also changes by over 0.5 Å, and a metal's contacts with metals, Si or Ge aren't listed.", "this_charge's_mean_energy_over_the_stablest_at_mid-gap_eV": {"r²SCAN": 0.0, "HSE06": 0.0}, "mean_barrier_eV": {"r²SCAN": 3.54, "r²SCAN+rVV10": 3.56, "PBEsol": 3.39, "HSE06": 3.44, "DD-PBE0": 3.42}, "methods_spread_percent_of_r²SCAN's": 5, "methods_agree_on_the_cells'_order": true, "rates": {"about": "log₁₀ of the rate a second of such a move, from each method's mean barrier, with an assumed prefactor of 10¹³ a second, no field, and the film and the charge unchanged. An error of 0.2 eV is 1.5 powers of ten at 400 °C.", "100 °C": {"r²SCAN": -34.8, "r²SCAN+rVV10": -35.1, "PBEsol": -32.8, "HSE06": -33.5, "DD-PBE0": -33.2, "r²SCAN's_slowest_and_fastest_cells": [-40.3, -29.4]}, "400 °C": {"r²SCAN": -13.5, "r²SCAN+rVV10": -13.7, "PBEsol": -12.4, "HSE06": -12.8, "DD-PBE0": -12.6, "r²SCAN's_slowest_and_fastest_cells": [-16.5, -10.5]}}, "by_cell": {"cell 1": {"search": "8 paths that a learned potential proposed, 1153 pulls and 33 bands met 427 sites and 86 converged saddles, in 43,234 force calls, of which the last 2,519 gained little or nothing.", "barrier_eV": {"r²SCAN": 3.94, "r²SCAN+rVV10": 3.98, "PBEsol": 3.7, "HSE06": 3.71, "DD-PBE0": 3.67, "r²SCAN in VASP 6.6.1": 3.93}, "r²SCAN": {"lowest_site": {"film's_bonds_changed": {"broken": {"Al–N": 3, "Al–O": 4}, "made": {"Al–O": 3, "Al–N": 1}}, "neighbours_Å": "N 2.13, O 2.14, N 2.24, O 2.32, O 2.36, Al 3.00", "guest's_Bader_charge_e": 1.26, "cell's_moment_μB": 4.0, "guest's_Hirshfeld_moment_μB": 2.95, "highest_filled_level": {"over_the_film's_valence_edge_eV": 0.66, "share_on_the_guest": 0.65}, "lowest_empty_level": {"over_the_film's_valence_edge_eV": 2.5, "share_on_the_guest": 0.31}, "film's_strain_energy_eV": 4.4, "atoms_within_3.6_Å_of_the_guest_xyz": "N -1.47 1.42 0.62; O 0.82 -0.24 1.96; N 1.95 -0.53 -0.95; O -0.40 0.24 -2.27; O 1.07 2.08 -0.32; Al 2.55 1.15 -0.65; Al -0.73 2.85 -0.33; Al 1.25 -0.69 -2.59; Al -2.01 -2.20 0.30; O -0.99 -2.13 1.87; Al 0.83 -2.15 2.04; Al -2.27 -0.16 -2.37; Al 2.18 0.82 2.44; Al -1.67 1.73 2.43; N -2.90 -1.48 -1.24; Al 3.08 -1.72 -0.17; O 3.28 0.92 0.97"}, "highest_top": {"distance_from_the_lowest_site_Å": 10.2, "film's_bonds_changed_since_then": {"broken": {"Al–O": 10, "Al–N": 1}, "made": {"Al–O": 9, "Al–N": 3}}, "neighbours_Å": "O 2.06, O 2.13, O 2.14, O 2.15, O 2.25, Al 2.67, O 2.79", "guest's_Bader_charge_e": 1.33, "cell's_moment_μB": 4.0, "guest's_Hirshfeld_moment_μB": 2.93, "highest_filled_level": {"over_the_film's_valence_edge_eV": 1.29, "share_on_the_guest": 0.54}, "lowest_empty_level": {"over_the_film's_valence_edge_eV": 2.62, "share_on_the_guest": 0.32}, "film's_strain_energy_eV": 6.37, "atoms_within_3.6_Å_of_the_guest_xyz": "O -0.14 0.38 -2.02; O 1.57 -1.09 -0.93; O -0.79 -0.39 1.95; O -1.95 0.87 0.28; O -1.52 -1.58 -0.49; Al 0.57 2.60 -0.19; Al -2.33 -0.85 1.05; O 0.05 2.38 1.45; Al 0.59 -1.15 -2.54; O 2.09 1.79 -0.89; Al -1.68 1.70 1.96; Al 2.06 -2.29 0.31; Al -2.41 1.51 -1.35; Al 1.23 1.39 -2.65; Al 0.42 -1.13 3.09; N 1.98 -1.76 2.07; N -1.05 2.92 -1.35; Al -1.29 -3.34 0.17; N 0.66 -3.53 -0.05; Al -2.57 -1.63 -1.91"}, "hops": [{"top_eV": 3.47, "neighbours_at_the_top_Å": "N 2.06, O 2.10, O 2.16, O 2.41, N 2.58, Al 2.62", "next_site_eV": 2.13, "neighbours_there_Å": "O 2.07, O 2.18, N 2.19, N 2.21, O 2.21", "guest_moves_Å": 1.8, "film's_largest_move_Å": 2.0, "lesser_sites_passed": 4}, {"top_eV": 3.44, "neighbours_at_the_top_Å": "O 2.02, N 2.07, O 2.27, O 2.49", "next_site_eV": 2.29, "neighbours_there_Å": "O 2.10, O 2.11, O 2.21, N 2.21", "guest_moves_Å": 2.4, "film's_largest_move_Å": 0.3, "lesser_sites_passed": 1}, {"top_eV": 3.17, "neighbours_at_the_top_Å": "O 1.96, O 2.07, O 2.32, N 2.68, Al 3.10", "next_site_eV": 2.34, "neighbours_there_Å": "O 2.01, O 2.09, O 2.10, O 2.26, O 2.40", "guest_moves_Å": 2.3, "film's_largest_move_Å": 1.1, "lesser_sites_passed": 2}, {"top_eV": 3.51, "neighbours_at_the_top_Å": "O 1.96, O 2.04, O 2.09, N 2.70, Al 2.70, O 2.79", "next_site_eV": 2.38, "neighbours_there_Å": "O 2.09, N 2.13, O 2.17, N 2.20, O 2.20, Al 2.59", "guest_moves_Å": 2.7, "film's_largest_move_Å": 2.4, "lesser_sites_passed": 5}, {"top_eV": 3.7, "neighbours_at_the_top_Å": "N 2.08, O 2.09, O 2.17, O 2.40, N 2.78", "next_site_eV": 1.85, "neighbours_there_Å": "O 2.04, O 2.09, O 2.10, N 2.11, Al 2.55, O 2.68, O 2.77", "guest_moves_Å": 3.1, "film's_largest_move_Å": 2.2, "lesser_sites_passed": 1}, {"top_eV": 3.94, "top_is": "a site with next to no barrier beside it", "neighbours_at_the_top_Å": "O 2.06, O 2.13, O 2.14, O 2.15, O 2.25, Al 2.67, O 2.79", "next_site_eV": 3.44, "neighbours_there_Å": "O 2.04, O 2.06, O 2.08, N 2.35, O 2.52", "guest_moves_Å": 3.6, "film's_largest_move_Å": 3.3, "lesser_sites_passed": 6}], "film's_bonds_changed_at_the_end": {"broken": {"Al–O": 10, "Al–N": 2}, "made": {"Al–O": 11, "Al–N": 3}}, "lasting_change_in_the_film_eV": 1.1}}, "cell 2": {"search": "9 paths that a learned potential proposed, 326 pulls and 16 bands met 175 sites and 48 converged saddles, in 14,105 force calls, of which the last 5,150 gained little or nothing.", "barrier_eV": {"r²SCAN": 3.14, "r²SCAN+rVV10": 3.15, "PBEsol": 3.09, "HSE06": 3.16, "DD-PBE0": 3.17}, "r²SCAN": {"lowest_site": {"film's_bonds_changed": {"broken": {"Al–O": 1}, "made": {"Al–O": 2}}, "neighbours_Å": "O 2.15, O 2.17, O 2.20, N 2.21, O 2.75", "guest's_Bader_charge_e": 1.28, "cell's_moment_μB": 4.0, "guest's_Hirshfeld_moment_μB": 3.06, "highest_filled_level": {"over_the_film's_valence_edge_eV": 0.71, "share_on_the_guest": 0.61}, "film's_strain_energy_eV": 2.09, "atoms_within_3.6_Å_of_the_guest_xyz": "O -1.88 -0.94 0.45; O 0.32 -1.21 1.77; O 1.70 1.40 0.13; N 0.55 0.76 -2.00; Al 1.73 -0.71 -1.98; O -0.75 1.85 1.89; Al -0.93 1.92 -1.76; Al -1.39 -1.19 2.20; N 1.65 -2.23 -0.80; Al 1.82 -1.95 1.16; Al 0.68 2.61 1.13; O -2.35 0.83 -1.91; N -0.65 3.10 -0.37; Al 2.15 1.84 -1.61; Al 2.91 0.94 1.37; O 1.70 1.60 2.46; Al -2.47 -2.38 -0.45; Al -1.95 2.72 0.96"}, "highest_top": {"distance_from_the_lowest_site_Å": 4.2, "film's_bonds_changed_since_then": {"broken": {"Al–O": 9}, "made": {"Al–O": 8}}, "neighbours_Å": "O 2.04, O 2.19, O 2.27, N 2.72, Al 2.97", "guest's_Bader_charge_e": 1.27, "cell's_moment_μB": 4.0, "guest's_Hirshfeld_moment_μB": 3.21, "highest_filled_level": {"over_the_film's_valence_edge_eV": 0.51, "share_on_the_guest": 0.69}, "lowest_empty_level": {"over_the_film's_valence_edge_eV": 2.28, "share_on_the_guest": 0.58}, "film's_strain_energy_eV": 4.29, "atoms_within_3.6_Å_of_the_guest_xyz": "O 1.76 -0.91 0.50; O -1.65 -1.44 -0.09; O -1.79 1.00 -0.98; N 1.60 1.52 1.58; Al -1.36 2.37 0.17; Al -0.50 -2.65 0.53; Al 2.55 -0.49 -1.08; O -1.29 1.82 1.88; O 0.24 -2.71 -1.06; N 2.09 1.31 -1.60; Al 1.73 2.42 -0.11; O -0.10 -2.09 2.22; Al -2.87 -0.53 -1.04; Al 2.62 0.01 1.85; Al 0.29 2.66 2.08; N 0.17 3.40 0.29; O -0.25 1.09 -3.26"}, "hops": [{"top_eV": 1.49, "top_is": "the highest point of a pull or a band, as no saddle converged", "neighbours_at_the_top_Å": "O 2.13, N 2.20, O 2.21, O 2.25, O 2.47, N 2.84", "next_site_eV": 0.91, "neighbours_there_Å": "O 2.08, N 2.13, O 2.23, O 2.25, O 2.29", "guest_moves_Å": 2.0, "film's_largest_move_Å": 0.7, "lesser_sites_passed": 2}, {"top_eV": 3.14, "neighbours_at_the_top_Å": "O 2.04, O 2.19, O 2.27, N 2.72, Al 2.97", "next_site_eV": 0.92, "neighbours_there_Å": "O 2.02, O 2.14, O 2.15, O 2.15, O 2.67", "guest_moves_Å": 4.4, "film's_largest_move_Å": 0.7, "lesser_sites_passed": 5}, {"top_eV": 1.29, "neighbours_at_the_top_Å": "O 2.09, O 2.15, O 2.17, O 2.35, O 2.39", "next_site_eV": 0.66, "neighbours_there_Å": "O 2.15, O 2.21, O 2.21, N 2.23, O 2.45, Al 2.65", "guest_moves_Å": 1.3, "film's_largest_move_Å": 0.8}, {"top_eV": 2.1, "neighbours_at_the_top_Å": "O 2.06, O 2.11, O 2.25, O 2.52, N 2.74", "next_site_eV": 1.64, "neighbours_there_Å": "O 2.07, O 2.11, O 2.22, O 2.53, N 2.65", "guest_moves_Å": 2.0, "film's_largest_move_Å": 1.2}, {"top_eV": 1.95, "neighbours_at_the_top_Å": "O 2.07, O 2.13, N 2.33, O 2.49, O 2.58, O 2.76", "next_site_eV": 1.45, "neighbours_there_Å": "O 2.08, O 2.14, O 2.16, N 2.21, O 2.69", "guest_moves_Å": 0.9, "film's_largest_move_Å": 0.6}, {"top_eV": 2.96, "neighbours_at_the_top_Å": "O 2.03, O 2.04, O 2.07, O 2.32, N 2.48, Al 2.66", "next_site_eV": 0.0, "neighbours_there_Å": "O 2.15, O 2.17, O 2.20, N 2.21, O 2.75", "guest_moves_Å": 3.6, "film's_largest_move_Å": 0.6, "lesser_sites_passed": 2}], "film's_bonds_changed_at_the_end": "none", "lasting_change_in_the_film_eV": 0.0}}}, "doubts": ["Some of these results are doubtful; see the notes after them."], "notes_on_the_results": {"doubts": ["In cell 1 the guest leaves the film damaged, so a lower way probably exists, which may be a collective one."]}, "run_times": ["further relaxations at one charge, in r²SCAN at the searches' cutoff, in our DFT code, 2 runs (113 atoms): 1,731 to 1,821 s each on 16 vCPUs (AMD EPYC, AMD EPYC 9755).", "a stretch of the search for hops, in r²SCAN at the searches' cutoff, in our DFT code, 7 runs (113 atoms): 540 to 2,582 s each on one H100.", "searches for saddles and their ends with a learned potential, and not DFT, 4 runs (113 atoms): 539 to 945 s each on one shared H100.", "saddles from proposed paths, in r²SCAN at the searches' cutoff, in our DFT code, 2 runs (113 atoms): 340 to 393 s each on one H100.", "bands that could complete a lower chain, in r²SCAN at the searches' cutoff, in our DFT code, 2 runs (113 atoms): 81 to 110 s each on one H100.", "single points in r²SCAN, with the search for lower states, in our DFT code, 8 runs (112 to 113 atoms): 60 to 1,136 s each on 8 vCPUs (AMD EPYC, AMD EPYC 9755, Intel Xeon, Intel Xeon 6975P-C).", "single points in r²SCAN, then r²SCAN+rVV10, then PBEsol, with the search for lower states, in our DFT code, 5 runs (113 atoms): 166 to 259 s each on 8 vCPUs (AMD EPYC, AMD EPYC 9755).", "single points in HSE06, then DD-PBE0, with the search for lower states, in our DFT code, 5 runs (113 atoms): 26 to 35 s each on one H100.", "relaxations of the film with the guest taken out, in r²SCAN at the searches' cutoff, in our DFT code, 2 runs (112 atoms): 127 to 220 s each on 4 vCPUs (AMD EPYC 9755)."]}